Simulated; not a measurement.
{"formula": "LiZnP", "space_group": "F-43m", "property": "relaxed structure and ground state", "method": {"name": "revPBE+D3", "program": "dft", "in_general": "The crystal is relaxed with density functional theory in a plane-wave PAW code, using revPBE+D3, with spin. That is revPBE, a GGA functional, with the D3(BJ) correction for dispersion forces. DFT starts from a learned potential's guess (PET-MAD or PET-OMat) where that lies near the starting structure, and from the starting structure too where the guess goes far. A few collinear magnetic orders are tried wherever a moment survives, and the relaxation keeps the starting symmetry unless such an order lowers it. All this is at 0 K, for perfectly ordered crystals, without zero-point energy, spin–orbit coupling or a Hubbard U."}, "structure": {"cell": {"a": 5.584}, "sites": [["Li", "4a", 0, 0, 0], ["Zn", "4b", 0.5, 0.5, 0.5], ["P", "4c", 0.25, 0.25, 0.25]], "relaxed_in": "revPBE+D3", "starting_structure": "a measured one from the Crystallography Open Database", "before_relaxation": {"space_group": "F-43m", "cell": {"a": 5.779}, "sites": [["Li", "4a", 0, 0, 0], ["Zn", "4b", 0.5, 0.5, 0.5], ["P", "4c", 0.25, 0.25, 0.25]]}}, "values": {"volume_Å3_per_atom": 14.51, "density_g_per_cm3": 3.94, "formation_energy_eV_per_atom": -0.597, "band_gap_eV": 1.24, "least_direct_gap_eV": 2.09, "magnetic_order": "none"}, "measured": ["Measured at an unlisted temperature: a = 5.779 Å (Monatshefte für Chemie 80, 734, 1949; COD 1538772). The relaxed volume is 9.8% smaller."], "notes_on_the_results": {"notes": ["Relaxed LiZnP: space group F-43m, 3 atoms in the primitive cell, 14.51 Å³ per atom, 3.94 g/cm³", "Neighbours: Li has 4 P at 2.42 Å and 6 Zn at 2.79 Å [LiP₄ tetrahedron]. Zn has 4 P at 2.42 Å and 6 Li at 2.79 Å [ZnP₄ tetrahedron]. P has 4 Zn at 2.42 Å and 4 Li at 2.42 Å [PZn₄Li₄ cube]. The shortest Li–Li distance is 3.95 Å and Zn–Zn 3.95 Å.", "Formation energy: −0.597 eV per atom, from bcc Li (space group Im-3m), hcp Zn (space group P6_3/mmc) and black P (space group Cmce; measured enthalpies start from red P or else from white P, which lies higher).", "Magnetism: no moments survive from a start with parallel spins.", "Band gap (revPBE+D3): 1.24 eV, indirect, from Γ to X. The least direct gap is 2.09 eV, at Γ."]}, "run_times": {"this_calculation": ["revPBE+D3 single point, 2 runs (3 atoms): 3 s (6×6×6 k-mesh, spin-polarised) and 3 s (1,024 k-points) on 4 vCPUs (AMD EPYC).", "revPBE+D3 relaxation (3 atoms, 6×6×6 k-mesh, 5 steps): 4 s on 4 vCPUs (AMD EPYC).", "revPBE+D3 single point with band energies, 2 runs (3 atoms, 6×6×6 k-mesh): 3 s (bands at 68 k-points) and 3 s (bands at 11 k-points) on 4 vCPUs (AMD EPYC).", "s-dftd3, D3 dispersion energies at several volumes (3 atoms): 1 s on 4 vCPUs (AMD EPYC).", "Together these used 68 vCPU-seconds."]}}